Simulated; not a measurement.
{"property": "migration barrier, by several methods", "host": "WS2", "host_structure": "bulk 2H", "defect": "interstitial B", "charge": -1, "unpaired_electrons": 0, "definition": "The highest point of the lowest path that was found on which the guest can travel without end in at least one direction, counted from the defect's lowest form (a form is a relaxed local minimum), at a fixed charge and spin. As for diffusion in equilibrium, the path needn't pass through that form, though a guest that starts there has to get out of it first. The guest may take a host atom's site while that atom stays beside it (within 3.3 Å for the lowest form, unless the path has a lower one, and about 4.7 Å on the way, or 0.3 Å more in the larger cell). It leaves out the energy to form the defect, and any trapping at others. That path is r²SCAN's, for travel within the (0 0 1) plane. A rough first look in r²SCAN tried the charges +3, +1 and −1. This one was taken as the lowest of those over part of the gap. It needn't be the stable one at a given Fermi level.", "in_every_method": "The structures are r²SCAN's, in fixed supercells on the host's measured lattice (Schutte et al., 1987, doi:10.1016/0022-4596(87)90057-0), and the other methods' values are at those. A method shares the doubts of those that it builds on. There is no zero-point, thermal or spin–orbit term, and the two functionals have no added dispersion term. The values are for supercells with no spin polarisation, and a state with opposite moments on two parts of the defect can be lower. A charged cell has a uniform background, and no correction, which would nearly cancel in a barrier.", "check_against_measurements": "Only the two functionals were set against measurements of anything like this defect. The search can miss a lower form or path, which no later method would mend, and a measured barrier can include trapping or be along a harder direction.", "methods": [{"method": "r²SCAN", "program": "dft", "how": "Plane-wave PAW DFT, on the host's measured lattice (Schutte et al., 1987, doi:10.1016/0022-4596(87)90057-0), with the supercell fixed and all atoms free, but for one far atom in each layer, whose two coordinates along the layer were fixed to keep the layers in register. Forms were relaxed from many starts and joined by climbing-image elastic bands, in r²SCAN at 420 eV, in 72 sites with one mean-value k-point. The search then went on from its low forms and hops in 192 sites with one mean-value k-point. In all it took 152 relaxations and 143 bands in r²SCAN. r²SCAN's barrier is from single points on the deciding structures, at 520 eV with 2×2×2 k-points. Those runs were made earlier, and aren't among the times below.", "known_error": "It missed 10 loosely measured barriers of interstitials, most in nitrides, by 0.43 eV on average (at worst 1.15 too low).", "barrier_eV": 1.57}, {"method": "HSE06", "program": "dft", "how": "r²SCAN's value, plus the change from r²SCAN to HSE06 in self-consistent single points, in 72 sites at 520 eV with one mean-value k-point.", "known_error": "With its own structures it did about as well as r²SCAN on those.", "barrier_eV": 1.8}, {"method": "RPA+ on r²SCAN's orbitals", "program": "dft", "how": "r²SCAN's value, plus the change from r²SCAN to exact exchange with random-phase correlation and a local short-range correction, evaluated once on r²SCAN's orbitals. That is for the whole cell of 72 sites at 500 eV, without the cores' correlation, at the one k-point (½, ½, 0).", "known_error": "It wasn't checked on this sort of defect, and was no nearer than r²SCAN to other guests' measured barriers. Another k-point moved its change by up to 0.24 eV in a test with a small gap, and by 0.03 or less in four others.", "doubts": ["Some of these results are doubtful; see the notes after them."], "barrier_eV": 1.46, "each_run_with_its_scf": ["23.1 minutes on 32 vCPUs, with 22 GiB", "27.1 minutes on 32 vCPUs, with 22 GiB"], "notes_on_the_results": {"doubts": ["r²SCAN's gap at that k-point is only 0.46 eV in one structure, and the RPA is unsure at small gaps."]}}, {"method": "RPA+ on HSE06's orbitals", "program": "dft", "how": "HSE06's value, plus the change from HSE06 to exact exchange with random-phase correlation and a local short-range correction, evaluated once on HSE06's orbitals. That is for the whole cell of 72 sites at 500 eV, without the cores' correlation, at the one k-point (½, ½, 0).", "known_error": "It wasn't checked on this sort of defect, and was no nearer than r²SCAN to other guests' measured barriers. Other k-points moved its change by up to 0.05 eV in five hops in Si and Ge.", "doubts": ["Some of these results are doubtful; see the notes after them."], "barrier_eV": 1.48, "each_run_with_its_scf": ["29.3 minutes on 32 vCPUs, with 32 GiB", "34.3 minutes on 32 vCPUs, with 31 GiB"], "notes_on_the_results": {"doubts": ["The program warned of gap_may_close, as given below."]}}, {"method": "CCSD(T) embedded in RPA+", "program": "dft", "how": "The value in RPA+ on HSE06's orbitals, plus the change when coupled cluster with singles, doubles and perturbative triples replaces it for 66 electrons on and around 1 B, 4 S and 3 W, in the same cell and at the same k-point. It keeps about 8 to 11 virtual natural orbitals for each occupied one, with an MP2 correction for more. The rest of the crystal stays in RPA+.", "known_error": "It wasn't checked on this sort of defect, and was no nearer than r²SCAN to other guests' measured barriers. A larger region or more virtual orbitals moved it by up to 0.03 eV in five simple closed-shell hops.", "doubts": ["Some of these results are doubtful; see the notes after them."], "barrier_eV": 1.34, "each_run_with_its_scf_and_rpa": ["83.7 minutes on 60 vCPUs, with 57 GiB", "70.2 minutes on 60 vCPUs, with 52 GiB"], "notes_on_the_results": {"doubts": ["The region's orbitals weren't clearly set apart from the rest in both structures, so the two regions may not be alike.", "The program warned of embedding_orbital_count_uncertain and gap_may_close, as given below."]}}], "warnings_in_those_runs": {"gap_may_close": "In an SCF for embedding: The band gap may be spurious or overestimated because this calculation uses exact exchange with too few k-points.", "correlation_precision": "With these settings, the correlated method runs partly below double precision.", "embedding_orbital_count_uncertain": "The ccsd_t region doesn't have a well-defined number of occupied orbitals, so its energy can jump between runs."}, "structures": {"about": "r²SCAN's places in the smaller cell, in Å, of the atoms near the change, at the minimum and then at the saddle, where like atoms are paired by nearness. The saddle needn't lie beside the minimum, so the arrows needn't show a single hop, and an atom's periodic image may be nearer to the guest than the place that is shown. A star marks CCSD(T)'s region.", "unit_cell_ang": [[3.153, 0.0, 0.0], [-1.577, 2.731, 0.0], [0.0, 0.0, 12.323]], "supercell_ang": [[0.0, 10.922, 0.0], [-9.459, 5.461, 0.0], [0.0, 0.0, 12.323]], "atoms": ["B* 0.00 0.00 0.00 → 0.89 -0.51 -0.66", "S* -0.82 0.48 -1.40 → -0.58 0.37 -1.03", "S* 2.83 0.16 -0.39 → 2.74 0.08 -0.61", "S* 1.27 -2.54 -0.40 → 1.29 -2.42 -0.59", "W* 1.35 1.08 1.26 → 1.28 0.98 1.11", "W* -0.27 -1.71 1.25 → -0.20 -1.61 1.12", "W* -1.82 1.05 1.02 → -1.84 1.08 1.05", "S* -0.31 0.17 2.74 → -0.30 0.17 2.67", "W 2.88 -1.66 1.16 → 2.88 -1.67 1.10", "S 1.28 2.83 -0.41 → 1.28 2.85 -0.45", "S -1.82 -2.52 -0.41 → -1.82 -2.54 -0.44"]}, "run_times": ["r²SCAN single point, in the DFT code, 2 runs (73 atoms): 9 to 11 s each on 16 vCPUs (AMD EPYC).", "HSE06 single point, in the DFT code, 2 runs (73 atoms): 50 to 51 s each on 16 vCPUs (AMD EPYC).", "RPA+ single point on r²SCAN's orbitals, in the DFT code, 2 runs (73 atoms): 1,389 to 1,628 s each on 32 vCPUs (AMD EPYC).", "RPA+ single point on HSE06's orbitals, in the DFT code, 2 runs (73 atoms): 1,758 to 2,058 s each on 32 vCPUs (AMD EPYC).", "CCSD(T) within RPA+ single point on HSE06's orbitals, in the DFT code, with no result, 3 runs (73 atoms): 3,057 to 3,355 s each on 32 vCPUs (AMD EPYC).", "CCSD(T) within RPA+ single point on HSE06's orbitals, in the DFT code, 3 runs (73 atoms): 4,210 to 5,537 s each on 60 vCPUs (Intel Xeon)."]}